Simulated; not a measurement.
{"material": "amorphous Hf₀.₇Ta₀.₃O₂.₁₅ on monolayer MoS₂", "family": "amorphous insulators on monolayer channels", "design": {"channel": "MoS2", "host": "Hf", "guest": "Ta", "share": 0.3, "nitrogen": 0}, "what": "one periodic stack of amorphous Hf₀.₇Ta₀.₃O₂.₁₅ and monolayer MoS₂, with two interfaces", "formula": "Hf24Mo12Ta10H8O77S24", "method": "A stack is periodic, with one perfect trigonal prismatic sheet of 12 formula units between the two faces of a film of the insulator. The film was melted and quenched alone by the learned potential PET-MAD, with every mass set to 25 u, and four hydrogens on each face, which extra anions balance (two H₂O in an oxide). Restraints kept it within 21 Å, the anions apart, and each hydrogen on an anion near its face. That potential, with D3's dispersion, laid the sheet on the film and set the stack's height. Then r²SCAN+rVV10 relaxed its atoms for up to about eight steps at Γ, and r²SCAN at one other k-point lined up the sheet and the film's middle by the potentials at their atoms. The insulator's edges are medians over 6 cells of the glass alone, which PET-MAD quenched and r²SCAN relaxed. They are from PBE0 with 1/ε∞ of exact exchange, in one snapshot of PET-MAD's zero-point and 300 K vibrations. The sheet is cut from the 2H crystal, as r²SCAN+rVV10 relaxes that. Its edges are the free sheet's in HSE06, each moved as spin–orbit coupling moves r²SCAN's. The code is our DFT code, but for the crystal, the spin–orbit shifts and the glass's ε∞, which are VASP's.", "check_against_measurements": {"summary": "This method failed its check, against 20 barriers for holes by photoemission on MoS₂ and WS₂ of one or more layers. A change of insulator was 1.31 eV off (root mean square), where 0.5 was allowed and predicting no change gives 1.28. The values were 1.0 eV off, and the worst, one each of TiO₂ and ZnO, 2.5 eV. Three changes of channel on silica were 0.95 eV off, against 0.57. Six conduction edges by internal photoemission were from 0.4 eV too low to 1.4 eV too high. These figures are from before hydrogen was tethered to the anions in the melt. The channel's gap, which the barrier for electrons subtracts, is unchecked, as are the density, the permittivity and the bonds.", "properties": {}}, "caveats": ["The barriers rest on the dipoles of the film's faces, which the potential and the assumed amount of hydrogen set, and the standard errors leave that out. The potential feels no long-range field, and nothing keeps a film unpolarised. So a stack's barriers are for the film's middle, between faces whose own can differ by 2 eV. An insulator that is grown on a sheet may meet it quite differently, and its screening of the sheet's gap isn't included.", "A stack has a gap if r²SCAN gives it over 0.3 eV at its one k-point. The others are averaged in, and the mean is unsound if they are the majority.", "By our own rule, a cell is partly crystallised if its cations' strongest Bragg peak is over half a perfect crystal's. Glassy ones have 0.15 to 0.4 of it, and some lie between.", "The hybrid's gaps of these glasses can miss those of real films by about 2 eV either way. Silica's is 9.9 eV against a measured 8.9 (Afanas'ev and Stesmans, 2000).", "The quick quench leaves defects in some films, such as molecules of water, or silicon with under four anions."], "against_photoemission": "This very pair wasn't compared. In the check's HfO₂ on multilayer MoS₂, the barrier for holes is 0.19 eV above the median of 2 series of measurements (whose values span 0.2 eV). This design may miss by another amount.", "this_stack": {"electron_barrier_ev": 1.602, "hole_barrier_ev": 2.078, "r2scan_gap_at_one_k_point_ev": 2.129}, "mean_of_all_stacks": {"electron_barrier_ev": 1.835, "hole_barrier_ev": 1.841, "percent_with_a_gap": 100.0}, "partly_crystallised": false, "strongest_bragg_peak_of_the_cations": 0.311, "closest_pair_across_without_hydrogen": {"atoms": "S–O", "angstrom": 2.93}, "hydrogens_on_no_anion": 0, "oxygens_with_two_or_more_hydrogens": 1, "quench_ps": 14.4, "structure_from_learned_potential": {"lattice_angstrom": [[11.0, 0.0, 0.0], [-5.5, 9.526, 0.0], [0.0, 0.0, 23.486]], "sites_fractional": [["Mo", 0.1747, 0.6725, 0.0626], ["S", 0.8404, 0.3385, 0.9958], ["S", 0.8401, 0.3385, 0.1282], ["Mo", 0.3409, 0.0057, 0.063], ["S", 0.008, 0.6735, 0.9972], ["S", 0.0069, 0.6724, 0.1288], ["Mo", 0.1734, 0.1716, 0.0622], ["S", 0.8406, 0.8397, 0.9963], ["S", 0.8396, 0.8396, 0.1284], ["Mo", 0.3403, 0.505, 0.062], ["S", 0.0071, 0.1721, 0.9959], ["S", 0.0068, 0.1723, 0.1282], ["Mo", 0.5078, 0.8396, 0.0623], ["S", 0.1736, 0.5058, 0.996], ["S", 0.1732, 0.5047, 0.1281], ["Mo", 0.5068, 0.3377, 0.0615], ["S", 0.1757, 0.0067, 0.9972], ["S", 0.174, 0.0065, 0.1293], ["Mo", 0.6734, 0.6725, 0.0621], ["S", 0.3397, 0.3381, 0.9955], ["S", 0.3403, 0.337, 0.1275], ["Mo", 0.8402, 0.0061, 0.0621], ["S", 0.5066, 0.6726, 0.9961], ["S", 0.5077, 0.6731, 0.128], ["Mo", 0.6737, 0.1718, 0.062], ["S", 0.3414, 0.8397, 0.9967], ["S", 0.3413, 0.839, 0.129], ["Mo", 0.8402, 0.5048, 0.0622], ["S", 0.5065, 0.1704, 0.9957], ["S", 0.5079, 0.173, 0.1284], ["Mo", 0.0078, 0.8403, 0.0628], ["S", 0.6741, 0.5058, 0.9956], ["S", 0.673, 0.5054, 0.128], ["Mo", 0.0067, 0.3383, 0.062], ["S", 0.6738, 0.0056, 0.9959], ["S", 0.6741, 0.0062, 0.1284], ["O", 0.2456, 0.0219, 0.7983], ["O", 0.8461, 0.5126, 0.7494], ["O", 0.8984, 0.7731, 0.2859], ["O", 0.6316, 0.2239, 0.3775], ["Ta", 0.7426, 0.7518, 0.3329], ["Hf", 0.9301, 0.0337, 0.4247], ["Ta", 0.1255, 0.5786, 0.3641], ["O", 0.2616, 0.4445, 0.6333], ["O", 0.6098, 0.7232, 0.8615], ["O", 0.0485, 0.9482, 0.3791], ["O", 0.466, 0.4421, 0.5692], ["O", 0.1835, 0.2422, 0.8003], ["Hf", 0.3635, 0.3117, 0.6411], ["O", 0.4881, 0.1551, 0.8272], ["O", 0.3974, 0.415, 0.7184], ["O", 0.9527, 0.4278, 0.3383], ["Hf", 0.0306, 0.7402, 0.594], ["Ta", 0.5043, 0.1084, 0.4334], ["Hf", 0.1251, 0.5535, 0.5139], ["O", 0.9159, 0.8642, 0.4796], ["O", 0.1033, 0.1383, 0.4802], ["O", 0.0414, 0.1629, 0.3531], ["O", 0.2436, 0.8013, 0.8678], ["O", 0.3778, 0.3342, 0.3155], ["O", 0.8396, 0.6562, 0.8453], ["O", 0.8884, 0.3746, 0.6707], ["O", 0.8779, 0.6513, 0.6542], ["O", 0.1638, 0.7219, 0.3042], ["O", 0.976, 0.3635, 0.5458], ["Hf", 0.0131, 0.5893, 0.7001], ["O", 0.7389, 0.6252, 0.5137], ["O", 0.1742, 0.9466, 0.5687], ["Hf", 0.0428, 0.0487, 0.556], ["O", 0.719, 0.4141, 0.5838], ["O", 0.0478, 0.8736, 0.8913], ["Hf", 0.3714, 0.2395, 0.7789], ["O", 0.0762, 0.7435, 0.7701], ["Hf", 0.0391, 0.3506, 0.6325], ["O", 0.0324, 0.7046, 0.3875], ["O", 0.5588, 0.7562, 0.516], ["Hf", 0.3131, 0.3175, 0.4962], ["O", 0.998, 0.5405, 0.8747], ["O", 0.0316, 0.6785, 0.5125], ["O", 0.5057, 0.9454, 0.4066], ["O", 0.0341, 0.471, 0.4379], ["O", 0.2821, 0.1464, 0.7008], ["O", 0.2632, 0.4653, 0.5165], ["Hf", 0.6628, 0.8389, 0.7921], ["O", 0.7508, 0.6544, 0.3919], ["O", 0.6833, 0.89, 0.7008], ["Ta", 0.0779, 0.8346, 0.3204], ["O", 0.8854, 0.2508, 0.7973], ["O", 0.0247, 0.2199, 0.6986], ["O", 0.5966, 0.9917, 0.8116], ["O", 0.1442, 0.5174, 0.7208], ["O", 0.2547, 0.5202, 0.3508], ["Hf", 0.4245, 0.4996, 0.3796], ["O", 0.9623, 0.1585, 0.5915], ["O", 0.5015, 0.4475, 0.454], ["O", 0.6319, 0.1113, 0.7075], ["Ta", 0.0489, 0.7231, 0.8506], ["Hf", 0.2292, 0.1515, 0.3548], ["Ta", 0.9965, 0.1753, 0.7747], ["O", 0.2081, 0.0089, 0.2917], ["O", 0.4557, 0.7373, 0.7611], ["O", 0.365, 0.4871, 0.2321], ["Hf", 0.8302, 0.3304, 0.4081], ["Hf", 0.68, 0.2112, 0.7891], ["Hf", 0.3872, 0.9485, 0.8183], ["O", 0.4813, 0.6856, 0.4157], ["O", 0.9829, 0.9222, 0.704], ["O", 0.4455, 0.9423, 0.624], ["Hf", 0.7935, 0.7784, 0.6776], ["Hf", 0.6331, 0.403, 0.5106], ["Ta", 0.4303, 0.7922, 0.4608], ["O", 0.7717, 0.914, 0.3684], ["O", 0.5063, 0.4305, 0.8254], ["Ta", 0.7403, 0.7875, 0.5369], ["O", 0.1499, 0.7953, 0.6645], ["O", 0.2457, 0.6962, 0.4346], ["O", 0.439, 0.2049, 0.505], ["O", 0.4487, 0.9718, 0.5028], ["O", 0.5607, 0.6296, 0.3112], ["O", 0.0772, 0.5768, 0.6077], ["O", 0.2299, 0.2061, 0.5784], ["O", 0.3634, 0.9105, 0.735], ["Hf", 0.4187, 0.6091, 0.577], ["O", 0.867, 0.1779, 0.438], ["Hf", 0.1636, 0.9379, 0.7215], ["O", 0.7311, 0.3772, 0.8418], ["Hf", 0.8137, 0.1733, 0.5305], ["O", 0.3411, 0.0924, 0.4021], ["O", 0.3225, 0.71, 0.5378], ["Ta", 0.5117, 0.9085, 0.6909], ["O", 0.472, 0.2108, 0.6225], ["Hf", 0.3857, 0.042, 0.5689], ["Hf", 0.9052, 0.683, 0.4507], ["Hf", 0.681, 0.2822, 0.6482], ["O", 0.7004, 0.6767, 0.7508], ["O", 0.4232, 0.7073, 0.6527], ["O", 0.7901, 0.4711, 0.4495], ["O", 0.2693, 0.3142, 0.4114], ["O", 0.8689, 0.9893, 0.797], ["O", 0.6926, 0.1507, 0.5947], ["O", 0.6811, 0.2297, 0.4847], ["Hf", 0.3389, 0.5628, 0.7147], ["O", 0.6452, 0.7108, 0.6084], ["O", 0.9046, 0.8552, 0.5915], ["Ta", 0.714, 0.513, 0.7977], ["O", 0.5883, 0.3183, 0.7405], ["O", 0.8101, 0.9875, 0.5132], ["H", 0.3771, 0.3699, 0.2771], ["H", 0.0584, 0.2579, 0.3533], ["H", 0.2789, 0.4853, 0.2229], ["H", 0.4214, 0.5709, 0.2545], ["H", 0.9001, 0.4644, 0.8689], ["H", 0.6664, 0.7146, 0.8906], ["H", 0.4858, 0.4985, 0.8425], ["H", 0.9606, 0.8728, 0.8961]]}, "structure_after_r2scan": {"lattice_angstrom": [[11.0, 0.0, 0.0], [-5.5, 9.526, 0.0], [0.0, 0.0, 23.486]], "sites_fractional": [["Mo", 0.2078, 0.6978, 0.0599], ["S", 0.8729, 0.3632, 0.9935], ["S", 0.8742, 0.3645, 0.1265], ["Mo", 0.3741, 0.031, 0.0604], ["S", 0.0411, 0.6988, 0.9942], ["S", 0.0408, 0.6975, 0.1266], ["Mo", 0.2074, 0.197, 0.0596], ["S", 0.8727, 0.8643, 0.9947], ["S", 0.8739, 0.8643, 0.1271], ["Mo", 0.3734, 0.53, 0.0601], ["S", 0.0398, 0.1968, 0.9933], ["S", 0.0416, 0.1985, 0.1264], ["Mo", 0.541, 0.8642, 0.061], ["S", 0.2074, 0.531, 0.9931], ["S", 0.2066, 0.5306, 0.126], ["Mo", 0.5408, 0.3637, 0.0593], ["S", 0.208, 0.0305, 0.9936], ["S", 0.2075, 0.0314, 0.1269], ["Mo", 0.7069, 0.6969, 0.0608], ["S", 0.3738, 0.364, 0.9929], ["S", 0.3744, 0.3625, 0.1254], ["Mo", 0.8736, 0.0313, 0.0606], ["S", 0.5404, 0.6976, 0.9946], ["S", 0.5398, 0.6961, 0.1272], ["Mo", 0.7071, 0.1974, 0.0603], ["S", 0.3761, 0.8652, 0.9941], ["S", 0.3734, 0.8639, 0.127], ["Mo", 0.8739, 0.5306, 0.0599], ["S", 0.5404, 0.1964, 0.9932], ["S", 0.5406, 0.1981, 0.1266], ["Mo", 0.041, 0.8649, 0.0604], ["S", 0.7075, 0.5314, 0.9932], ["S", 0.7069, 0.5296, 0.1265], ["Mo", 0.0403, 0.3642, 0.0597], ["S", 0.7068, 0.0303, 0.994], ["S", 0.7074, 0.0314, 0.1272], ["O", 0.2393, 0.0146, 0.7989], ["O", 0.8344, 0.5031, 0.749], ["O", 0.8873, 0.7666, 0.286], ["O", 0.6187, 0.2125, 0.3781], ["Ta", 0.7314, 0.7453, 0.3329], ["Hf", 0.9163, 0.025, 0.4258], ["Ta", 0.1111, 0.5699, 0.365], ["O", 0.2539, 0.4387, 0.6336], ["O", 0.5978, 0.7082, 0.8602], ["O", 0.0366, 0.9419, 0.3792], ["O", 0.4564, 0.4334, 0.5693], ["O", 0.1744, 0.2333, 0.8], ["Hf", 0.3542, 0.3038, 0.6414], ["O", 0.4823, 0.1487, 0.8268], ["O", 0.389, 0.4078, 0.7184], ["O", 0.9392, 0.4176, 0.3394], ["Hf", 0.0218, 0.7332, 0.5951], ["Ta", 0.492, 0.0989, 0.4345], ["Hf", 0.1144, 0.5454, 0.5149], ["O", 0.9046, 0.8548, 0.4798], ["O", 0.0919, 0.129, 0.4809], ["O", 0.0285, 0.1562, 0.3553], ["O", 0.2372, 0.7981, 0.8702], ["O", 0.3569, 0.3243, 0.3141], ["O", 0.8333, 0.6495, 0.8452], ["O", 0.8791, 0.367, 0.6703], ["O", 0.8681, 0.6434, 0.6548], ["O", 0.1444, 0.7069, 0.3034], ["O", 0.9661, 0.356, 0.5467], ["Hf", 0.0031, 0.581, 0.7011], ["O", 0.7283, 0.6165, 0.5139], ["O", 0.1663, 0.9395, 0.5702], ["Hf", 0.0332, 0.0414, 0.5569], ["O", 0.7093, 0.4071, 0.5841], ["O", 0.0381, 0.8752, 0.8877], ["Hf", 0.3652, 0.2315, 0.7789], ["O", 0.068, 0.7347, 0.7717], ["Hf", 0.0307, 0.3433, 0.6336], ["O", 0.0293, 0.7042, 0.3896], ["O", 0.5499, 0.7481, 0.5158], ["Hf", 0.3011, 0.3087, 0.4966], ["O", 0.9905, 0.5367, 0.8763], ["O", 0.0209, 0.6708, 0.5136], ["O", 0.4898, 0.9346, 0.407], ["O", 0.0182, 0.4649, 0.4393], ["O", 0.2742, 0.1373, 0.7009], ["O", 0.2527, 0.4573, 0.5169], ["Hf", 0.6542, 0.8297, 0.7923], ["O", 0.7445, 0.6499, 0.3917], ["O", 0.6744, 0.8822, 0.7014], ["Ta", 0.0654, 0.8258, 0.3206], ["O", 0.8795, 0.243, 0.7973], ["O", 0.0174, 0.2118, 0.6987], ["O", 0.5891, 0.9836, 0.8112], ["O", 0.1342, 0.5078, 0.72], ["O", 0.2405, 0.5112, 0.3523], ["Hf", 0.4115, 0.4904, 0.3795], ["O", 0.9524, 0.1516, 0.5919], ["O", 0.4896, 0.4385, 0.4543], ["O", 0.6235, 0.1036, 0.7077], ["Ta", 0.0429, 0.7201, 0.8526], ["Hf", 0.2157, 0.1419, 0.3558], ["Ta", 0.9881, 0.165, 0.7747], ["O", 0.1984, 0.9995, 0.2931], ["O", 0.4471, 0.7299, 0.7606], ["O", 0.3497, 0.4899, 0.2312], ["Hf", 0.8166, 0.3213, 0.4086], ["Hf", 0.6736, 0.2041, 0.7891], ["Hf", 0.3801, 0.9418, 0.8198], ["O", 0.4689, 0.6754, 0.4159], ["O", 0.9746, 0.9155, 0.7046], ["O", 0.4325, 0.9335, 0.6258], ["Hf", 0.7851, 0.7707, 0.6777], ["Hf", 0.6213, 0.3949, 0.5111], ["Ta", 0.4188, 0.7821, 0.4616], ["O", 0.758, 0.9046, 0.3704], ["O", 0.4977, 0.4212, 0.8258], ["Ta", 0.7317, 0.7801, 0.537], ["O", 0.1389, 0.7863, 0.6661], ["O", 0.2344, 0.6847, 0.4358], ["O", 0.4281, 0.1965, 0.5059], ["O", 0.4405, 0.9636, 0.5039], ["O", 0.5496, 0.6182, 0.3121], ["O", 0.0691, 0.5705, 0.6079], ["O", 0.2188, 0.1987, 0.5795], ["O", 0.3543, 0.9017, 0.7365], ["Hf", 0.4102, 0.6026, 0.5776], ["O", 0.8571, 0.1722, 0.4397], ["Hf", 0.1549, 0.9299, 0.7228], ["O", 0.7233, 0.3697, 0.8421], ["Hf", 0.8045, 0.1663, 0.5314], ["O", 0.3288, 0.0855, 0.404], ["O", 0.3134, 0.7025, 0.5388], ["Ta", 0.5022, 0.9005, 0.6922], ["O", 0.4631, 0.2039, 0.623], ["Hf", 0.3778, 0.0347, 0.57], ["Hf", 0.895, 0.6738, 0.4515], ["Hf", 0.6717, 0.2755, 0.6485], ["O", 0.6929, 0.6695, 0.7506], ["O", 0.4147, 0.7, 0.6533], ["O", 0.7761, 0.4627, 0.4488], ["O", 0.2577, 0.3046, 0.4119], ["O", 0.859, 0.9791, 0.7975], ["O", 0.6801, 0.1424, 0.5947], ["O", 0.6696, 0.2213, 0.4854], ["Hf", 0.3293, 0.5543, 0.7148], ["O", 0.6362, 0.7034, 0.6085], ["O", 0.8955, 0.8476, 0.592], ["Ta", 0.7062, 0.5062, 0.799], ["O", 0.5789, 0.3093, 0.7397], ["O", 0.8016, 0.9807, 0.5143], ["H", 0.3595, 0.3602, 0.2756], ["H", 0.0482, 0.2523, 0.3565], ["H", 0.2675, 0.4972, 0.2388], ["H", 0.425, 0.566, 0.2526], ["H", 0.8928, 0.4593, 0.8717], ["H", 0.6444, 0.7037, 0.8941], ["H", 0.4805, 0.492, 0.8426], ["H", 0.9494, 0.8725, 0.8907]]}, "definitions": "The barrier for holes is the channel's valence edge less the insulator's, and that for electrons is the insulator's conduction edge less the channel's. By our own rule, the glass's valence edge passes over one filled level for every 20 anions, which in oxides usually puts it 0.2 to 0.7 eV under the highest, and with nitrogen can put it further. Its conduction edge passes over up to as many empty levels that are spread over fewer than ten atoms.", "run_times": ["r²SCAN and HSE06 on the channel in our DFT code, 2 runs (3 to 12 atoms): 8 to 30 s each on 16 vCPUs (AMD EPYC, Intel Xeon).", "melt, quench and vibrations of the glass with PET-MAD, 6 runs (104 atoms): 1,465 to 3,469 s each on 4 vCPUs (AMD EPYC, Intel Xeon).", "r²SCAN relaxation of the glass in our DFT code, 6 runs (104 atoms): 164 to 480 s each on 16 vCPUs (AMD EPYC).", "levels of the glass in our DFT code, once with HSE06 and twice with dielectric-dependent PBE0, 6 runs (104 atoms): 425 to 805 s each on 16 vCPUs (AMD EPYC, Intel Xeon).", "melt and quench of the film with PET-MAD, 16 runs (119 atoms): 692 to 2,290 s each on 4 vCPUs (AMD EPYC, Intel Xeon).", "relaxation of the sheet on the film with PET-MAD and D3, 16 runs (155 atoms): 461 to 688 s each on 4 vCPUs (AMD EPYC).", "r²SCAN+rVV10 relaxation of the stack in our DFT code, 16 runs (155 atoms): 71 to 231 s each on 16 vCPUs (AMD EPYC, Intel Xeon)."]}